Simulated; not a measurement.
{"formula": "Ba2Pt3AgGe4", "space_group": "P-4m2", "property": "optical response and colour of a metal", "method": {"name": "r²SCAN", "program": "dft", "known_error": "In our tests on 21 metals, its reflectance near 633 nm missed the measured one by 4 percentage points in the median, but by 19 to 28 in copper, TiN and AuAl₂, and in an earlier test by 38 in VN."}, "notes": ["The spectrum is that of independent particles, without local fields or spin–orbit coupling. The free electrons' damping isn't calculated, but taken as 0.1 eV. The transitions between bands are smeared by 0.1 eV, and their lifetimes, which would smooth peaks and dips, are left out.", "A reflectance is a flat surface's at normal incidence, and the colour is that of its mirror reflection in daylight. They and ε are means over polarisations. The film is free-standing and has that mean ε, and the sunlight is AM1.5G. The sphere is far smaller than the wavelength, and a value for a range is a mean over photon energy.", "The lowest plasmon is taken as the first energy at which ε₁ rises through zero with an ε₂ under 2, or under 5 if that zero is sharp. The strongest peak of energy loss can lie far higher. Over 8 eV ε₁ often grazes zero, so the plasmon can be many eV wide, and another zero could have counted. Its energy hasn't been tested against measurement."], "values": {"unscreened_plasma_energy_of_free_electrons_eV": 4.2, "least_unscreened_plasma_energy_over_polarisations_eV": 3.02, "polarisation_of_plasmon_and_onset": "across c", "lowest_plasmon_eV": 12.46, "interband_onset_eV": null, "reflectance_percent": {"450 nm": 47, "550 nm": 51, "633 nm": 63, "650 nm": 64}, "permittivity_at_633_nm": {"ε1": -9.1, "ε2": 14}, "interband_ε2": {"0.5 eV": 55, "0.75 eV": 48, "1 eV": 31, "1.25 eV": 23, "1.5 eV": 18, "2 eV": 12, "3 eV": 6.6, "5 eV": 6.8}, "plasmonic_quality_−ε1/ε2_at_633_nm": 0.67, "colour_CIELAB": {"L*": 78, "a*": 5, "b*": 8, "C*": 9}, "sunlight_absorbed_by_an_opaque_piece_percent": 40, "daylight_through_a_10_nm_film_percent": 39, "width_of_hyperbolic_range_eV": 0.0, "absorption_of_a_small_sphere_in_water_um2_per_um3": {"400 to 700 nm": 28, "700 to 1350 nm": 6.0}, "mean_interband_ε2_from_800_to_2500_nm": 34}, "structure": {"cell": {"a": 4.563, "c": 10.211}, "sites": [["Ba", "2g", 0, 0.5, 0.2539], ["Pt", "1a", 0, 0, 0], ["Pt", "2g", 0, 0.5, 0.6161], ["Ag", "1b", 0.5, 0.5, 0], ["Ge", "1c", 0.5, 0.5, 0.5], ["Ge", "1d", 0, 0, 0.5], ["Ge", "2g", 0, 0.5, 0.8707]], "relaxed_in": "r²SCAN", "starting_structure": "a calculated one from the Alexandria database"}, "ground_state": {"method": "r²SCAN", "program": "dft", "energy_above_hull_meV_per_atom": 60, "magnetic_order": "none"}, "notes_on_the_results": {"notes": ["The free electrons' plasma energy is 4.20 eV (4.7 across c and 3.0 along c). The plasmon is given for light polarised across c, where the crystal conducts best. That polarisation's ε₁ first rises through zero at 3.24 eV, but with an ε₂ of 6.6 that is too damped to count as a plasmon. The lowest zero that is sharp, or has little loss, is the plasmon at 12.46 eV.", "Up to 8 eV, the mean ε₂ of the transitions between bands has a local peak of 7.5 at 4.6 eV. For light polarised across c, the ε₂ of the transitions between bands is already over 1 at 0.3 eV, the lowest energy that is looked at, so no onset is given. A clear window, in which it stays under 1 just above the plasmon, is looked for only where the plasmon lies under 5 eV.", "At 633 nm, depending on the polarisation, it reflects 60% across c and 69% along c, a contrast of 9 points.", "Between 0.5 and 5 eV, a small sphere of it in water absorbs with its most prominent peak at 2.82 eV, where its cross-section for each volume is 42 μm² per μm³ and ε is −1.8 + 4.3i for the polarisation that absorbs most. By 5 eV that cross-section has risen further, to 52. The sphere's plasmon needs ε₁ near −3.5 and a small ε₂.", "From 5.98 eV to 6.25 eV, ε₁ is negative for one polarisation and positive for another, and that is the widest of several such stretches. But to count as hyperbolic it has to be larger in size than ε₂ in both, and no such range is 0.05 eV wide. Within that stretch it comes nearest at 6.08 eV, where ε is 0.52 + 7.0i across c and −0.22 + 6.3i along c."]}, "run_times": {"this_property": ["r²SCAN single point with independent-particle optics (10 atoms, 294 k-points, 147-point k-mesh for the optics, 164 bands, k·p interpolation between the k-points): 2.1 min on 4 vCPUs (AMD EPYC)."]}}